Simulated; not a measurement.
{"formula": "LiAl(PO4)(OH)", "space_group": "P-1", "property": "relaxed structure and ground state", "method": {"name": "revPBE+D3", "program": "dft", "in_general": "The crystal is relaxed with density functional theory in a plane-wave PAW code, using revPBE+D3, with spin. That is revPBE, a GGA functional, with the D3(BJ) correction for dispersion forces. DFT starts from a learned potential's guess (PET-MAD or PET-OMat) where that lies near the starting structure, and from the starting structure too where the guess goes far. A few collinear magnetic orders are tried wherever a moment survives, and the relaxation keeps the starting symmetry unless such an order lowers it. All this is at 0 K, for perfectly ordered crystals, without zero-point energy, spin–orbit coupling or a Hubbard U."}, "values": {"volume_Å3_per_atom": 8.94, "density_g_per_cm3": 3.01, "formation_energy_eV_per_atom": -2.314, "band_gap_eV": 6.1, "least_direct_gap_eV": 6.14, "magnetic_order": "none"}, "structure": {"cell": {"a": 5.026, "b": 5.214, "c": 7.024, "alpha": 106.51, "beta": 109.13, "gamma": 98.22}, "sites": [["Li", "2i", 0.255, 0.6124, 0.187], ["Al", "1a", 0, 0, 0], ["Al", "1b", 0, 0, 0.5], ["H", "2i", 0.3464, 0.0745, 0.348], ["P", "2i", 0.325, 0.6408, 0.7675], ["O", "2i", 0.113, 0.6682, 0.8871], ["O", "2i", 0.1431, 0.9612, 0.2754], ["O", "2i", 0.2652, 0.7894, 0.6023], ["O", "2i", 0.3074, 0.3313, 0.6608], ["O", "2i", 0.3575, 0.2366, 0.0654]], "relaxed_in": "revPBE+D3", "starting_structure": "a measured one from the Crystallography Open Database", "before_relaxation": {"space_group": "P-1", "cell": {"a": 5.032, "b": 5.188, "c": 7.019, "alpha": 106.62, "beta": 109.27, "gamma": 97.9}, "sites": [["Li", "2i", 0.2506, 0.6102, 0.1899], ["Al", "1a", 0, 0, 0], ["Al", "1b", 0, 0, 0.5], ["H", "2i", 0.312, 0.054, 0.348], ["P", "2i", 0.3261, 0.6418, 0.7665], ["O", "2i", 0.1221, 0.6753, 0.8897], ["O", "2i", 0.1361, 0.9581, 0.2735], ["O", "2i", 0.2627, 0.7903, 0.6035], ["O", "2i", 0.3018, 0.3326, 0.6592], ["O", "2i", 0.3562, 0.24, 0.0743]]}}, "measured": ["Measured at an unlisted temperature: a = 5.032 Å, b = 5.188 Å, c = 7.019 Å, α = 106.62°, β = 109.27° and γ = 97.90° (Groat et al., American Mineralogist 75, 992, 1990; COD 9001290). The relaxed volume is 0.5% larger. In the measured cell, the relaxed fractional coordinates put every atom but H within 0.07 Å of its measured place, and every H within 0.19 Å. A measured place of H is often rough, above all where it was found with X-rays, which hardly see H and put it too near the atom that it is bonded to."], "notes_on_the_results": {"notes": ["Relaxed LiAl(PO₄)(OH): space group P-1, 18 atoms in the primitive cell, 8.94 Å³ per atom, 3.01 g/cm³", "Neighbours: Li has 6 O (5 at 1.97 to 2.11 and 1 at 2.78 Å) [2 more O at 3.19 to 3.26 Å]. Al1 and Al2 have 6 O at 1.86 to 1.93 Å [AlO₆ octahedron, angles 86 to 94°]. H has 1 O at 0.98 Å, and faces 1 O at 1.86 Å (O–H···O 160°). P has 4 O (1 at 1.54, 2 at 1.55 and 1 at 1.56 Å). O1 has 1 P at 1.56 Å, 1 Al at 1.93 Å and 2 Li at 2.00 and 2.11 Å. O2 has 1 H at 0.98 Å, 2 Al at 1.91 Å and 1 Li at 1.97 Å. O3 has 1 P at 1.55 Å, 1 Al at 1.93 Å (P–O–Al 138°) and 1 Li at 2.78 Å. O4 and O5 have 1 P at 1.54 to 1.55 Å, 1 Al at 1.86 to 1.91 Å and 1 Li at 2.04 to 2.11 Å. The shortest Li–P distance is 2.63 Å, Li–Li 2.80 Å, Li–Al 2.93 Å and Al–Al 3.51 Å.", "DFT ends in this structure both from the starting structure and from a learned potential's guess.", "Formation energy: −2.314 eV per atom, from bcc Li (space group Im-3m), fcc Al (space group Fm-3m), H₂ molecules, black P (space group Cmce; measured enthalpies usually start from red P or else from white P, which lies higher) and O₂ molecules.", "Magnetism: no moments survive from a start with parallel spins.", "Band gap (revPBE+D3): 6.10 eV, indirect, from a point near k = (0.33, 0.08, −0.23) to Γ. The least direct gap is 6.14 eV, at Γ. Here k is in the reciprocal axes of the conventional cell."]}, "run_times": {"this_calculation": ["revPBE+D3 single point, 2 runs (18 atoms, 72 k-points, spin-polarised): 16 to 17 s each on 4 vCPUs (AMD EPYC).", "revPBE+D3 single point (18 atoms, 270 k-points): 15 s on 16 vCPUs (Intel Xeon).", "revPBE+D3 relaxation, 2 runs (18 atoms, 7 steps): 6 s (45 k-points) and 7 s (72 k-points) on 16 vCPUs (Intel Xeon).", "revPBE+D3 single point with band energies (18 atoms, 72 k-points, bands at 215 k-points): 11 s on 16 vCPUs (AMD EPYC).", "revPBE+D3 single point with band energies, 2 runs (18 atoms, 72 k-points): 6 s (bands at 22 k-points) and 6 s (bands at 15 k-points) on 4 vCPUs (AMD EPYC).", "s-dftd3, D3 dispersion energies at several volumes (18 atoms): 1 s on 4 vCPUs (Intel Xeon).", "Together these used 13 vCPU-minutes."]}}